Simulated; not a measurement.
{"formula": "Be2Si2As3P", "space_group": "C2", "property": "point defect", "of": {"defect": "P on As's site", "site": ["As", "4c", 0.25, 0.2577, 0.7682]}, "method": {"name": "DD-RSH-CAM supercell at one k-point, with the atoms held where r²SCAN left them after a search in PBEsol, and corrected for its size", "program": "VASP 6.6.1, with our DFT code for the band gap and the permittivities, and pydefect 0.10.1 for the correction", "known_error": "This sort of defect wasn't checked systematically, but donors' levels deeper than 0.1 eV were 0.4 eV from measured ones on average, and anion vacancies' 0.2 eV."}, "notes": ["An electron that might trap itself beside it wasn't sought. Only the nearest neighbours are listed, so longer bonds may be left out.", "The remaining notes are on the crystal's structure and ground state.", "The gap in r²SCAN is typically 20 to 30% too narrow, by our tests."], "values": {"host_band_gap_eV": 1.65, "stable_charges": [0], "transition_levels": []}, "structure": {"cell": {"a": 11.766, "b": 5.283, "c": 5.275, "beta": 116.52}, "sites": [["Be", "4c", 0.1219, 0, 0.8638], ["Si", "4c", 0.1232, 0.5138, 0.379], ["As", "2a", 0, 0.2419, 0], ["As", "4c", 0.25, 0.2577, 0.7682], ["P", "2b", 0, 0.7697, 0.5]], "relaxed_in": "r²SCAN", "starting_structure": "a calculated one from the Open Quantum Materials Database"}, "ground_state": {"method": "r²SCAN", "program": "our DFT code", "energy_above_hull_meV_per_atom": 4, "magnetic_order": "none"}, "notes_on_the_results": {"notes": ["Charges from +2 to −2 were calculated, in a supercell of 48 atoms whose images lie 9.9 Å apart. There, at one mean-value k-point, away from Γ, VASP relaxed 16 defect structures with PBEsol, and then, with r²SCAN, the best at each charge that the defect held. A relaxation stops, often at its first step in the second functional, once it is predicted to gain under 4 meV more in the first or 8 meV in the second, and that gain is counted. One that runs out of steps may have up to 50 meV left. The size correction (after Kumagai and Oba) uses a static permittivity of 10.3 to 10.7 by axis. Of two sites it is on the one that is lowest at a charge of 0, by 0.04 eV in PBEsol. Its other charges were started only there, and on another site its levels may differ.", "VASP then ran DD-RSH-CAM on one of the defect's structures and on the perfect cell, with the atoms held. Those are the states that were stable in r²SCAN or might become so, and the hybrid hasn't tested any other charge. The valence-band top is the perfect cell's highest level, moved by r²SCAN's step from its k-point to the true top, and the gap of 1.7 eV is DD-RSH-CAM's by our DFT code. DD-RSH-CAM's share of exact exchange falls from 100% at short range to 11% at long range, which is the inverse of the crystal's electronic permittivity, and is half way between at 0.4 Å.", "The defect is neutral at every Fermi level, with no level found in the gap. No positive state was found to be stable in the gap. No negative state was found to be stable in the gap.", "Counting from the valence-band top, the study from r²SCAN's energies, in HSE06's gap of 1.6 eV, has no level in the gap.", "At a charge of 0, it has 2 Be at 2.19 Å and 2 Si at 2.27 Å, where As had 2 Be at 2.25 Å and 2 Si at 2.35 Å."]}, "run_times": {"this_property": ["Our DFT code, r²SCAN DFPT permittivity and Born charges with their ground state (8 atoms, 147 k-points, 9×9×9 k-mesh for the density and further k-points of its own for the field's response): 72 s on 16 vCPUs (AMD EPYC).", "Our DFT code, RPA@r²SCAN dielectric matrix at one q-point with its ground state (8 atoms, 6 k-points, 1,317 empty bands, 150 eV screening cutoff): 24 s on 16 vCPUs (AMD EPYC).", "Our DFT code, DD-RSH-CAM single point (8 atoms, 5×5×5 k-mesh): 69 s on 16 vCPUs (AMD EPYC).", "Our DFT code, DD-RSH-CAM's screened stand-in single point with band energies (8 atoms, 5×5×5 k-mesh, bands at 1 k-point): 81 s on 16 vCPUs (AMD EPYC).", "Our DFT code, r²SCAN single point (8 atoms, 60 k-points): 9 s on 4 vCPUs (AMD EPYC).", "Our DFT code, HSE06 single point with band energies, 2 runs (8 atoms, 5×5×5 k-mesh, bands at 1 k-point): 63 to 67 s each on 16 vCPUs (AMD EPYC).", "Our DFT code, r²SCAN single point with band energies (8 atoms, 128 k-points, bands at 4 k-points): 13 s on 4 vCPUs (AMD EPYC).", "Our DFT code, r²SCAN DFPT Γ-point phonons, permittivity and Born charges with their ground state (8 atoms, 147 k-points, 9×9×9 k-mesh for the density and further k-points of its own for the field's response): 96 s on 16 vCPUs (AMD EPYC).", "pydefect, finite-size charge corrections, 12 runs: 2 to 3 s each on 4 vCPUs, summing to 32 s.", "Its runs, timed or not, include those on the perfect crystal, and the semilocal search for the defect's structures."]}}